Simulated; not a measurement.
{"formula": "InTaO4", "space_group": "P2/c", "property": "the gap in a hybrid made for molecules, with unscreened exchange at long range", "method": {"name": "a long-range corrected hybrid, starting from the crystal as relaxed in r²SCAN", "program": "dft", "settings": {"hybrid": "LC-wPBE"}, "run_in": "LC-ωPBE", "as_run": ["The DFT code calculated the crystal as relaxed in r²SCAN, with no atom moved, in LC-ωPBE, which has no exact exchange at short range and 100% at long range, on PBE."], "in_general": "CAM-B3LYP (Yanai et al., 2004) and LC-ωPBE (Vydrov and Scuseria, 2006) lack a crystal's screening. Spin–orbit coupling and zero-point motion are left out. Allowing for those, in our tests CAM-B3LYP's gaps were 1 to 3 eV too wide in semiconductors and main-group oxides, and LC-ωPBE's 4 to 5, reaching 5 and 7 with partly filled d shells. CAM-B3LYP was within about 1 eV in alkali halides and alkaline-earth fluorides. The DFT code gives the levels and the moments. Our own scripts find the band edges, taking levels between the k-mesh's points from a like hybrid of shorter range."}, "notes": ["The DFT code calculated the crystal as relaxed in r²SCAN, with no atom moved, in LC-ωPBE, which has no exact exchange at short range and 100% at long range, on PBE."], "values": {"band_gap_by_LC-ωPBE_in_eV": 10.94}, "structure": {"cell": {"a": 4.843, "b": 5.799, "c": 5.168, "beta": 91.31}, "sites": [["In", "2e", 0, 0.1772, 0.25], ["Ta", "2f", 0.5, 0.6733, 0.25], ["O", "4g", 0.2404, 0.1202, 0.5994], ["O", "4g", 0.2856, 0.3969, 0.0633]], "relaxed_in": "r²SCAN", "starting_structure": "a measured one from the Crystallography Open Database"}, "notes_on_the_results": {"notes": ["Band gap (LC-ωPBE): 10.94 eV, indirect, from a point near k = (0.33, 0, −0.26) to a point near k = (0.13, 0, 0.45). The least direct gap is 11.09 eV, at a point near k = (0.09, 0, 0.4). r²SCAN's own gap is 4.26 eV, and its least direct gap is 4.45 eV. Here k is in the reciprocal axes of the conventional cell."]}, "run_times": {"this_calculation": ["LC-ωPBE single point (12 atoms, 36 k-points): 44 s on 16 vCPUs (AMD EPYC).", "The DFT code, double-range-separated hybrid single point with band energies (12 atoms, 36 k-points, bands at 13 k-points): 66 s on 16 vCPUs (Intel Xeon).", "Together these used 29 vCPU-minutes."]}}